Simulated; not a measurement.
{"formula": "TaRh2Au", "space_group": "P4/mmm", "property": "relaxed structure and formation energy", "method": {"name": "r²SCAN", "program": "our DFT code", "known_error": "On alloys and other crystals with few anions or none in our tests, it missed measured formation enthalpies by 0.05 eV per atom and volumes by 1.5% on average. Its competing phases and elements may have used any of our builds. Put on one zero, their energies agreed within 0.13 meV per atom in nine of ten, but about one magnetic run in fifty ended in another state."}, "notes": ["A learned potential took the relaxation's first steps, and DFT finished it. No distortion of lower symmetry was looked for, except any that an order of spins or orbitals brings, so the crystal may be unstable against one.", "The values with spin–orbit coupling rest on a further run, with no atom moved. All the others leave it out. In our tests on six compounds, our DFT code and VASP differed by 0.01 eV per atom on average in the coupling's effect on the formation energy.", "The hull is built from a list of measured and predicted phases of these elements, in the same method. Most of those were relaxed by a learned potential and then loosely by DFT, which in a few left the potential's cell as it was.", "In our tests the cohesive energies of 22 transition metals missed by 0.4 eV per atom on average, and a compound carries its elements' errors in proportion.", "The states at the Fermi level are averaged over about 0.1 eV.", "The formation energy is relative to bcc Ta, fcc Rh and fcc Au."], "values": {"formation_energy_eV_per_atom": -0.439, "energy_above_hull_meV_per_atom": 36, "cohesive_energy_eV_per_atom": 6.0, "band_gap_eV": 0.0, "states_at_fermi_level_per_eV_per_atom": 0.12, "unenhanced_sommerfeld_coefficient_mJ_per_K2_per_mol_of_atoms": 0.28, "density_g_per_cm3": 15.88, "volume_Å3_per_atom": 15.26, "magnetic_order": "none", "formation_energy_with_spin_orbit_eV_per_atom": -0.463, "band_gap_with_spin_orbit_eV": 0.0, "states_at_fermi_level_with_spin_orbit_per_eV_per_atom": 0.13, "dimensions_of_bonding": 3, "is_polar": false, "nearest_neighbours_Å": {"Rh–Au": 2.75, "Ta–Rh": 2.75}, "neighbours": {"Ta": "8 Rh at 2.75 Å and 4 Au at 2.87 Å [cuboctahedron]", "Rh": "4 Ta at 2.75 Å, 4 Au at 2.75 Å and 4 Rh at 2.87 Å [cuboctahedron]", "Au": "8 Rh at 2.75 Å and 4 Ta at 2.87 Å [cuboctahedron]"}, "shortest_distances_of_other_pairs_Å": {"Ta–Ta": 3.71, "Au–Au": 3.71}, "lowest_mixture_of_other_formulas": [{"formula": "TaRh2", "space_group": "I4_1/amd", "share_of_atoms": 0.75, "formation_energy_eV_per_atom": -0.633, "structure_is_from": "our own calculations"}, {"formula": "Au", "share_of_atoms": 0.25}], "energy_above_that_mixture_meV_per_atom": 36}, "structure": {"cell": {"a": 4.056, "c": 3.71}, "sites": [["Ta", "1a", 0, 0, 0], ["Rh", "2e", 0, 0.5, 0.5], ["Au", "1c", 0.5, 0.5, 0]], "relaxed_in": "r²SCAN", "before_relaxation": {"source": "a calculated one from the Alexandria database", "space_group": "P4/mmm", "cell": {"a": 4.085, "c": 3.757}, "sites": [["Ta", "1a", 0, 0, 0], ["Rh", "2e", 0, 0.5, 0.5], ["Au", "1c", 0.5, 0.5, 0]]}}, "notes_on_the_results": {"notes": ["Another structure of this formula, one built by analogy with a form of TaRh₂Cu, in space group Fm-3m, lies 71 meV per atom above the crystal.", "No lower state came from starting with parallel spins."]}, "run_times": {"relaxation_and_ground_state": ["The learned potential PET-MAD, first guess at the structure, which DFT may not use (4 atoms): 11 s on 4 vCPUs (Intel Xeon).", "Our DFT code, r²SCAN single point, 4 runs (4 atoms): from 7 s (128 k-points, spin-polarised) to 9 s (500 k-points, spin-polarised, light settings) on 4 vCPUs (AMD EPYC), summing to 31 s.", "Our DFT code, r²SCAN relaxation (4 atoms, 588 k-points, 4 steps): 10 s on 4 vCPUs (AMD EPYC).", "Our DFT code, r²SCAN relaxation (4 atoms, 3,328 k-points, 5 steps): 7 s on 16 vCPUs (AMD EPYC).", "Our DFT code, r²SCAN single point with band energies (4 atoms, 686 k-points, bands at 326 k-points): 10 s on 4 vCPUs (AMD EPYC).", "Our DFT code, r²SCAN single point with density of states (4 atoms, 2,304 k-points): 15 s on 4 vCPUs (AMD EPYC).", "Our DFT code, r²SCAN+SOC single point with density of states (4 atoms, 2,304 k-points): 14 s on 16 vCPUs (AMD EPYC).", "Together these used 11 vCPU-minutes."]}}